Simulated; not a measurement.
{"formula": "V2CrMn5B2", "space_group": "P4/mbm", "property": "magnetic ground state among collinear orders", "method": {"name": "r²SCAN", "program": "dft", "known_error": "On metals of V to Ni other than oxides and halides in our tests, it told rightly whether a magnet has a net moment or is an antiferromagnet in 82 of 96, made strong magnets' net moments 14% too large on average, and gave moments to 13 of 22 that have no magnetic order. Its competing phases and elements may have used any of our builds. Put on one zero, their energies agreed within 0.13 meV per atom in nine of ten, but about one magnetic run in fifty ended in another state."}, "notes": ["The moments are spins alone, and a site's is that within a sphere whose radius is about 0.4 of its atom's shortest bond.", "A label such as Mn1 counts that element's sites, in the structure's order.", "Moments that are too large can reverse the polarisation's sign, as they do in iron.", "r²SCAN puts the magnetic metals Cr, Fe and Co too low in energy beside many of their compounds, so one that has been made can seem unstable, most of all where that element is among its competing phases.", "In our tests r²SCAN made most magnetic metals' net moments too large, a few by over half. A weak moment can be several times too large, and even a large one may not be real."], "caution": "Some of these results are doubtful; see the notes after them.", "structure": {"cell": {"a": 8.469, "c": 3.069}, "sites": [["V", "4g", 0.1766, 0.6766, 0], ["Cr", "2a", 0, 0, 0], ["Mn", "2c", 0, 0.5, 0.5], ["Mn", "8j", 0.0675, 0.2152, 0.5], ["B", "4g", 0.3795, 0.8795, 0]], "relaxed_in": "r²SCAN", "starting_structure": "a calculated one from the Alexandria database"}, "values": {"magnetic_order": "ferrimagnetic", "kind_of_order_is_decided_in_this_method": false, "net_moment_μB_per_formula_unit": 5.52, "magnetisation_T": 0.58, "site_moments_μB": {"V": -1.5, "Cr": -1.99, "Mn1": 1.48, "Mn2": 2.31, "B": -0.14}, "spin_polarisation_at_fermi_level_percent": -32, "list_of_orders": [{"order": "the ground state's order (spins opposed in all of the Cr–Mn2 pairs at 2.45 Å, none of the Mn2–Mn2 pairs at 2.60 Å and all of the Mn1–V pairs at 2.61 Å)", "energy_meV_per_magnetic_atom": 0}, {"order": "spins opposed in all of the Cr–Mn2 pairs at 2.45 Å and all of the Mn2–Mn2 pairs at 2.60 Å (no moment on V and 2.4 μB on only 4/5 of the Mn)", "energy_meV_per_magnetic_atom": 96}, {"order": "spins opposed in 3/4 of the Cr–Mn2 pairs at 2.45 Å, half of the Mn2–Mn2 pairs at 2.60 Å and all of the Mn1–V pairs at 2.61 Å (1.2 μB on V and 0.4 to 1.9 μB on Cr)", "energy_meV_per_magnetic_atom": 98}]}, "ground_state": {"method": "r²SCAN", "program": "dft", "energy_above_hull_meV_per_atom": 162}, "notes_on_the_results": {"notes": ["By their coarse meshes of k-points, the list's energies can be several meV off.", "The polarisation is averaged over about 0.1 eV, and is negative since it favours the minority spin.", "The magnetic order is undecided, since the lowest states are too close to rank with confidence. One of them has a net moment of 4.8 μB per formula unit, and the values are for another. Spins are opposed in all of the Cr–Mn2 pairs at 2.45 Å and in none of the Mn1–Mn2 pairs at 2.48 Å.", "This is the lowest state found from 77 collinear starts. The list's distances and energies, per V or Cr or Mn atom, are from rougher runs with fewer k-points, on the structure relaxed from parallel spins. Some spins of a parallel start turned over by themselves, so there is no relaxed parallel state to compare with. The list leaves out further states, from +103 up."]}}